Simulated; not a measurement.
{"formula": "Ho5Au2Sb", "space_group": "I4/mcm", "property": "orbital make-up of the electronic states", "method": {"name": "r²SCAN, with Löwdin's projections of the states", "program": "our DFT code", "known_error": "In our tests on 61 crystals, our DFT code and VASP agreed within 0.05 eV on a centre and 1 point on a share nine times in ten, but another choice of orbitals often changes a share by 10 to 60% of itself, and typically moves a centre by 0.1 eV, or by 0.3 for an early metal's d and 0.7 for a metal's p."}, "notes": ["Our DFT code projects the states on free atoms' orbitals, made orthogonal by Löwdin's method, and our own script averages over energy, so counts and shares are approximate.", "A shell's centre is the mean energy of the middle 80% of its filled states, over all its element's atoms, and its marks are the means around their 10% and 90% points. Its count includes its share of the bonds, so a formally empty shell has one too.", "Energies are from the Fermi level, and states are counted down to −12 eV, or −17 for Ho 5d, Sb 5s and Sb 5p. A shell may have gaps between its marks, so its centre is a mean and needn't be a level. Weight in a distant band can pull a mark far out, and the centre too.", "Densities of states are of both spins, and are converged to about 5%, except beside narrow peaks and in dips. Those at the Fermi level are averaged over about 0.1 eV, so beside a steep edge they take in its tail.", "The rest of the states lies in shells that aren't named, such as most elements' outer s, or in no orbital, as between the atoms. Most metals' empty p shells aren't projected on, so their neighbours' counts and shares take in part of that weight.", "The d shell of Ho is wide enough to take in part of the neighbours' states, so its weight in the filled states and at the Fermi level can be too high.", "These states are calculated without spin–orbit coupling, which would split Au 5d and Sb 5p.", "The remaining notes are on the crystal's structure and ground state.", "Ho is calculated as trivalent, with its 4f electrons held in the core, so their moment and levels are left out. Its PAW file is pslibrary's, regenerated with an added f projector that was set by agreement with VASP.", "The ground state's values with spin–orbit coupling are our DFT code's without it, plus the changes that VASP finds in r²SCAN, since our DFT code can't add it with our PAW files that hold 4f electrons in the core."], "structure": {"cell": {"a": 8.001, "c": 12.876}, "sites": [["Ho", "4c", 0, 0, 0], ["Ho", "16l", 0.1553, 0.6553, 0.142], ["Au", "8h", 0.3627, 0.8627, 0], ["Sb", "4a", 0, 0, 0.25]], "relaxed_in": "r²SCAN", "starting_structure": "a calculated one from the Materials Project"}, "values": {"filled_shells": {"Ho 5d": {"electrons_per_atom": 2.1, "centre_eV": -1.97, "lower_mark_eV": -5.6, "upper_mark_eV": -0.2}, "Au 5d": {"electrons_per_atom": 9.5, "centre_eV": -5.27, "lower_mark_eV": -5.7, "upper_mark_eV": -4.7}, "Sb 5s": {"electrons_per_atom": 1.5, "centre_eV": -9.85, "lower_mark_eV": -10.0, "upper_mark_eV": -8.0}, "Sb 5p": {"electrons_per_atom": 3.8, "centre_eV": -3.07, "lower_mark_eV": -4.4, "upper_mark_eV": -1.4}}, "states_at_the_fermi_level_per_eV_per_atom": 0.75, "mean_states_per_eV_per_atom_in_ranges_from_the_fermi_level": {"−1.5 to 0 eV": 0.71, "−0.3 to 0 eV": 0.84, "0 to 0.3 eV": 0.55, "0 to 1.5 eV": 0.91}, "shares_at_the_fermi_level_percent": {"Ho 5d": 73, "Sb 5p": 3, "Au 5d": 2, "the rest": 22}, "states_at_the_fermi_level_per_eV_per_atom_of_its_element": {"Ho 5d": 0.87, "Au 5d": 0.073, "Sb 5s": 0.016, "Sb 5p": 0.16}}, "ground_state": {"method": "r²SCAN", "program": "our DFT code", "energy_above_hull_meV_per_atom": 10, "magnetic_order_without_4f_moments": "none"}, "notes_on_the_results": {"notes": ["Within 1.5 eV of the Fermi level the density of states, per eV and atom and averaged over about 0.1 eV, is highest (1.41) at +1.05 eV. Within 1.5 eV of the Fermi level it is lowest (0.38) at +0.30 eV."]}, "run_times": {"this_property": ["Our DFT code, r²SCAN single point with density of states (16 atoms, 6×6×6 k-mesh, 10×10×10 k-mesh for the density of states): 51 s on 16 vCPUs (AMD EPYC)."]}}